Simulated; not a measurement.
{"formula": "RbPtNp2S4", "space_group": "Cmcm", "property": "relaxed structure and formation energy", "method": {"name": "r²SCAN", "program": "dft", "known_error": "On compounds of Pa to Cm in our tests, with or without rVV10, it missed over 50 measured formation enthalpies by 0.07 to 0.08 eV per atom and 147 volumes by 2.2% on average."}, "notes": ["A learned potential took the relaxation's first steps, and DFT finished it. No distortion of lower symmetry was looked for, except any that an order of spins or orbitals brings, so the crystal may be unstable against one.", "The values with spin–orbit coupling rest on a further run, with no atom moved and the spins started along c. All the others leave it out. With Pa to Cm we haven't tested the coupling's effect on the formation energy against measurement, and it can differ much between functionals and between programs.", "The hull is built from a list of measured and predicted phases of these elements, in the same method. Most of those were relaxed by a learned potential and then loosely by DFT, which in a few left the potential's cell as it was.", "In our tests the cohesive energies of 22 transition metals missed by 0.4 eV per atom on average, and a compound carries its elements' errors in proportion.", "In our tests the cohesive energies of Th to Cm missed by up to 1 eV per atom.", "The states at the Fermi level are averaged over about 0.1 eV.", "A label such as S1 counts that element's sites, in the structure's order.", "The formation energy is relative to bcc Rb, fcc Pt, α-Np and orthorhombic S₈.", "Our list of phases has no other structure of this formula, so none was compared.", "A partly filled 5f shell has several states in r²SCAN, and a calculation can end in one that is up to 0.1 eV per atom above the lowest, with another gap and another ranking of the magnetic orders. In our tests, r²SCAN's volumes for metals with moments on uranium, plutonium or americium ran from 6% too small to 15% too large.", "The moments on neptunium are the spins alone, without the orbital moment, which opposes the spin and is usually as large or larger. The real moments on neptunium, and their order, may be quite different, and in many such metals they vanish.", "Neptunium has no stable isotope, so this crystal is radioactive.", "DFT can miss strong correlation in the 5f bands of neptunium, so the real states at the Fermi level may be quite different.", "r²SCAN can give a metal moments that are too large, or that the real one lacks, and can choose the wrong order."], "values": {"formation_energy_eV_per_atom": -1.666, "energy_above_hull_meV_per_atom": 67, "cohesive_energy_eV_per_atom": 5.04, "band_gap_eV": 0.0, "states_at_fermi_level_per_eV_per_atom": 0.33, "unenhanced_sommerfeld_coefficient_mJ_per_K2_per_mol_of_atoms": 0.78, "density_g_per_cm3": 7.45, "volume_Å3_per_atom": 24.6, "magnetic_order": "ferromagnetic", "kind_of_order_is_decided_in_this_method": true, "net_moment_μB_per_formula_unit": 7.14, "formation_energy_with_spin_orbit_eV_per_atom": -1.617, "band_gap_with_spin_orbit_eV": 0.0, "states_at_fermi_level_with_spin_orbit_per_eV_per_atom": 0.35, "dimensions_of_bonding": 3, "is_polar": false, "nearest_neighbours_Å": {"Pt–S": 2.37, "Np–S": 2.72, "Rb–S": 3.22}, "neighbours": {"Rb": "8 S (2 at 3.22, 4 at 3.37 and 2 at 3.79 Å) and 1 Pt at 3.71 Å [1 more S at 4.46 Å]", "Pt": "4 S (2 at 2.37 and 2 at 2.48 Å) and 4 Np at 3.30 Å [PtS₄ tetrahedron, angles 107 to 119°]", "Np": "6 S (1 at 2.72, 3 at 2.77 and 2 at 2.91 Å) and 2 Pt at 3.30 Å [NpS₆ octahedron, angles 81 to 95°]", "S1": "4 Np at 2.91 Å and 2 Rb at 3.79 Å", "S2": "2 Pt at 2.37 Å (119° apart), 2 Np at 2.72 Å and 2 Rb at 3.22 Å", "S3": "1 Pt at 2.48 Å, 3 Np at 2.77 Å and 2 Rb at 3.37 Å"}, "lowest_mixture_of_other_formulas": [{"formula": "Np2S3", "space_group": "Pnma", "share_of_atoms": 0.341, "formation_energy_eV_per_atom": -2.181, "structure_is_from": "the Materials Project"}, {"formula": "RbNpS2", "space_group": "R-3m", "share_of_atoms": 0.318, "formation_energy_eV_per_atom": -1.961, "structure_is_from": "Alexandria"}, {"formula": "Rb2Pt3NpS6", "space_group": "Fmmm", "share_of_atoms": 0.273, "formation_energy_eV_per_atom": -1.177, "structure_is_by_analogy": true}, {"formula": "NpPt5", "space_group": "P6/mmm", "share_of_atoms": 0.068, "formation_energy_eV_per_atom": -0.658, "structure_is_by_analogy": true}], "energy_above_that_mixture_meV_per_atom": 67}, "structure": {"cell": {"a": 4.073, "b": 13.925, "c": 13.882}, "sites": [["Rb", "4c", 0, 0.1088, 0.25], ["Pt", "4c", 0, 0.8427, 0.25], ["Np", "8f", 0, 0.3657, 0.0647], ["S", "4a", 0, 0, 0], ["S", "4c", 0, 0.4293, 0.25], ["S", "8f", 0, 0.2629, 0.6059]], "relaxed_in": "r²SCAN", "before_relaxation": {"source": "a calculated one from the Alexandria database", "left_out_as_compressed": true, "compared_with": "the relaxed cell, which is over 3% larger"}}, "notes_on_the_results": {"notes": ["Through its 4 S, Pt shares edges with 4 Np, and corners with 2 Pt (Pt–S–Pt 119°) and 2 Np. Through its 6 S, Np shares edges with 2 Pt and 5 Np, and corners with 1 Pt and 3 Np (Np–S–Np 142 to 180°). That count leaves out Rb."]}, "run_times": {"relaxation_and_ground_state": ["The learned potential PET-OMat, first guess at the structure, which DFT may not use (16 atoms): 11 s on 4 vCPUs (AMD EPYC).", "r²SCAN single point (16 atoms, 24 k-points, spin-polarised): 4.9 min on 4 vCPUs (Intel Xeon).", "r²SCAN single point, 16 runs (spin-polarised): from 45 s (16 atoms, 80 k-points, light settings) to 9.8 min (32 atoms, 120 k-points) on 16 vCPUs (Intel Xeon), summing to 64 min.", "r²SCAN relaxation (16 atoms, 96 k-points, spin-polarised, 8 steps): 6.4 min on 16 vCPUs (Intel Xeon).", "r²SCAN relaxation (32 atoms, 48 k-points, spin-polarised, 6 steps): 20 min on 32 vCPUs (Intel Xeon).", "r²SCAN relaxation, stopped by an error (32 atoms, 48 k-points, spin-polarised): 7.0 min on 16 vCPUs (Intel Xeon).", "r²SCAN single point with band energies, 2 runs (16 atoms, 240 k-points, spin-polarised): 3.6 min (bands at 11 k-points) and 5.0 min (bands at 130 k-points) on 16 vCPUs (Intel Xeon).", "r²SCAN single point with density of states (16 atoms, 96 k-points, 768-point k-mesh for the density of states, spin-polarised): 3.6 min on 16 vCPUs (Intel Xeon).", "r²SCAN+SOC single point with density of states (16 atoms, 96 k-points, 768-point k-mesh for the density of states): 20 min on 16 vCPUs (AMD EPYC).", "Together these used 40 vCPU-hours."]}}